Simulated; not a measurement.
{"formula": "NaTl2TiCl6", "space_group": "P-1", "property": "orbital make-up of the electronic states", "method": {"name": "r²SCAN+U+rVV10 (U = 1.4 eV on Ti), with Löwdin's projections of the states", "program": "our DFT code", "known_error": "In our tests on eleven compounds of Cr to Ni, VASP's U, which acts on other orbitals than our DFT code's, gave the d states 1 to 9 points more of the valence edge, in one made the lowest empty state another band's, and moved the d states' centre up by up to 0.4 eV and the anion's p down by up to 0.6 in the five where those were compared, while another choice of orbitals often changes a share by 10 to 60% of itself."}, "notes": ["Our DFT code projects the states on free atoms' orbitals, made orthogonal by Löwdin's method, and our own script averages over energy, so counts and shares are approximate.", "A shell's centre is the mean energy of the middle 80% of its filled states, over all its element's atoms, and its marks are the means around their 10% and 90% points. Its count includes its share of the bonds, so a formally empty shell has one too.", "Energies are from the valence-band top, and states are counted down to −17 eV. A shell may have gaps between its marks, so its centre is a mean and needn't be a level. Weight in a distant band can pull a mark far out, and the centre too.", "The U lowers the filled states of the shell that it acts on and raises the empty ones, so these figures depend on its size.", "The shares of the highest filled and the lowest empty state are means over any states that are degenerate with them. Those within 0.3 eV can differ, since a flatter band nearby can outweigh that state.", "The rest of the states lies in shells that aren't named, such as most elements' outer s, or in no orbital, as between the atoms. Most metals' empty p shells aren't projected on, so their neighbours' counts and shares take in part of that weight.", "These states are calculated without spin–orbit coupling, which would split Tl 6p.", "The remaining notes are on the crystal's structure and ground state.", "In our tests on five chlorides and bromides, the gap in r²SCAN with a U was up to 1.5 eV too narrow.", "r²SCAN+U+rVV10 can choose the wrong magnetic order, or give one to a crystal that really has none.", "A U can give moments to a compound with one d electron that really has none, as it does the metal SrVO₃, and VO₂, whose ions really pair.", "With a U, an order of the d orbitals can distort a crystal far more than it really does."], "caution": "The crystal's structure or ground state is in some doubt; see the notes after the results.", "structure": {"cell": {"a": 6.991, "b": 7.078, "c": 7.136, "alpha": 119.44, "beta": 118.7, "gamma": 90.02}, "sites": [["Na", "1a", 0, 0, 0], ["Tl", "2i", 0.2526, 0.7423, 0.5003], ["Ti", "1e", 0.5, 0.5, 0], ["Cl", "2i", 0.2027, 0.3076, 0.9848], ["Cl", "2i", 0.269, 0.2826, 0.5263], ["Cl", "2i", 0.3248, 0.7971, 0.0156]], "relaxed_in": "r²SCAN+U+rVV10 (U = 1.4 eV on Ti)", "starting_structure": "a calculated one from the Alexandria database"}, "values": {"filled_shells": {"Tl 6s": {"electrons_per_atom": 2.0, "centre_eV": -4.06, "lower_mark_eV": -5.4, "upper_mark_eV": -1.6}, "Tl 6p": {"electrons_per_atom": 0.7, "centre_eV": null, "lower_mark_eV": null, "upper_mark_eV": -2.3}, "Ti 3d": {"electrons_per_atom": 2.4, "centre_eV": -2.64, "lower_mark_eV": null, "upper_mark_eV": -0.1}, "Cl 3p": {"electrons_per_atom": 5.5, "centre_eV": -3.05, "lower_mark_eV": -4.6, "upper_mark_eV": -1.9}}, "shares_within_0.3_eV_of_the_valence_band_top_percent": {"Ti 3d": 74, "Cl 3p": 21, "Tl 6p": 2, "Tl 6s": 1, "the rest": 1}, "shares_within_0.3_eV_of_the_conduction_band_bottom_percent": {"Ti 3d": 86, "Cl 3p": 10, "Tl 6p": 2, "the rest": 2}, "shares_of_the_highest_filled_state_percent": {"Ti 3d": 69, "Cl 3p": 27, "Tl 6s": 2, "the rest": 1}, "shares_of_the_lowest_empty_state_percent": {"Ti 3d": 86, "Cl 3p": 8, "Tl 6p": 3, "the rest": 2}}, "ground_state": {"method": "r²SCAN+U+rVV10", "program": "our DFT code", "energy_above_hull_meV_per_atom": 0, "magnetic_order": "antiferromagnetic", "kind_of_order_is_decided_in_this_method": false}, "notes_on_the_results": {"notes": ["Part of Tl 6p lies far down, among the s bands, which pull its lower mark down to −15.4 eV, and can pull its centre too, which comes out at −5.66 eV, so neither is given as a value.", "Part of Ti 3d lies far down, among the s bands, which pull its lower mark down to −7.5 eV, so that isn't given as a value.", "The remaining notes are on the crystal's structure and ground state.", "The crystal's relaxation began in space group R-3 with 10 atoms in the primitive cell, and didn't keep that symmetry.", "The magnetic order is undecided, since the lowest states are too close to rank with confidence.", "The gap depends on the order: in r²SCAN+U+rVV10 and on the same k-points, another state, with a net moment of 1.0 μB per formula unit, has a gap that is 0.07 eV narrower.", "The electrons with a U may settle in several states, and this is the lowest that a search found in this cell."]}, "run_times": {"this_property": ["Our DFT code, r²SCAN+U+rVV10 single point with density of states (20 atoms, 48 k-points, 384-point k-mesh for the density of states, spin-polarised): 2.5 min on 16 vCPUs (AMD EPYC)."]}}